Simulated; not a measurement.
{"formula": "CsFe(CO3)2", "space_group": "R-3", "property": "magnetocrystalline anisotropy and orbital moments", "method": {"name": "r²SCAN with spin–orbit coupling, in the projected form, by second variation", "program": "dft", "known_error": "On insulators with first-row d³ or high-spin d⁵ ions in our tests, it missed the measured anisotropy by up to 0.35 meV per magnetic atom. On eight of those in the DFT code, second variation missed by up to 0.13 meV, which was half of that crystal's measured value, and gave the wrong sign for one with a tiny anisotropy. r²SCAN has no unique form for spins that can tilt. On 60 random magnets with small cells, in the DFT code but with older PAW data and coarser k-meshes, the spin–orbit part in its multicollinear form, which we trust less, differed from the projected form's by a median of 21%, and had the other sign for 6. In the projected form, second variation came within 10% of self-consistent runs for 56 of the 58 of those that had both."}, "notes": ["These values belong to the calculated collinear order, which may well not be the real one, and another order would have others.", "The anisotropy is for 0 K, and includes the dipolar energy. We haven't tested the orbital moments against measurements.", "The remaining notes are on the crystal's structure and ground state.", "In our tests on oxides, the gap in r²SCAN with a U missed measured ones by 0.5 eV on average, and was about as often too wide as too narrow.", "r²SCAN+U can choose the wrong magnetic order, or give one to a crystal that really has none."], "caution": "The crystal's structure or ground state is in some doubt; see the notes after the results.", "structure": {"cell": {"a": 4.876, "c": 20.531}, "sites": [["Cs", "3a", 0, 0, 0], ["Fe", "3b", 0, 0, 0.5], ["C", "6c", 0, 0, 0.2212], ["O", "18f", 0.0453, 0.4386, 0.8898]], "relaxed_in": "r²SCAN+U (U = 2.5 eV on Fe)", "starting_structure": "a guess, made by putting other elements into another crystal's structure, and relaxing or resizing it with learned potentials"}, "values": {"anisotropy_constant_MJ_per_m3": 0.025, "anisotropy_energy_meV_per_magnetic_atom": 0.022, "easy_axis": "[2 3 −3]", "hard_axis": "[1 0.47 0.03]", "direction_is_clear_of_the_known_error": false, "orbital_moments_μB": {"spins along [2 3 −3]": {"Fe": 0.016}, "spins along [0.01 1 0.04]": {"Fe": 0.015}}}, "ground_state": {"method": "r²SCAN+U", "program": "dft", "energy_above_hull_meV_per_atom": 0, "magnetic_order": "antiferromagnetic"}, "notes_on_the_results": {"notes": ["In the calculated order, spins are opposed in 2/3 of the Fe–Fe pairs at 4.88 Å. The real crystal's pattern can be another.", "Spin–orbit coupling is added to the collinear state by second variation. In r²SCAN the spin moments within atomic spheres are Fe ±3.97, O ±0.06 μB. This calculation leaves out the U, so its moments and gap differ from the ground state's. Without spin–orbit coupling, and on a rough k-mesh, the gap is about 1.8 eV.", "The easiest direction comes out as [2 3 −3]. Spins along [0.01 1 0.04] cost 0.0224 meV per magnetic atom more, and along [1 0.47 0.03], the hardest, 0.0812. The barrier between the first two is K = 0.0254 MJ/m³, to within about 0.0002 from the k-points and their smearing. K is less than semilocal functionals usually miss by in an insulator, so which direction is easier isn't settled. The order has less symmetry than the crystal, and this is for the domain whose spins are reversed by the shortest step along [110] and kept by that along b.", "In meV per magnetic atom, the energy along [0.01 1 0.04] less that along [2 3 −3] is made of +0.0318 from spin–orbit coupling in second variation and −0.0094 from the dipolar fields between the atoms (without a sample's shape). Half the change in each element's spin–orbit energy is Cs −0.0015, Fe +0.0226, C +0.0007, O +0.0090. That splits what two elements cause together equally between them, and would add up to the first part if second order were exact.", "Orbital moments are means over a site's atoms, projected on orthogonalised (Löwdin) atomic orbitals, in second variation, and positive where parallel to the atom's spin.", "The dipolar part is summed over the spin density of the run without spin–orbit coupling. It leaves out each atom's field on itself, taking an atom to be all the points that lie nearest to it. With touching spheres as the atoms, it would be −0.0082 meV per magnetic atom, in place of −0.0094.", "In its projected form, r²SCAN sees the spin density only along the direction that is being tested, so a tilt of the spins away from that direction has no exchange field.", "The finest k-mesh has 360 points, with a smearing of 0.05 eV. The directions are compared by their free energies at that smearing. The PAW data and the cutoff, of 594 eV, are the defaults of the DFT code.", "The remaining notes are on the crystal's structure and ground state.", "A non-collinear magnetic order, of which none was calculated, is likely to be lower."]}, "run_times": {"this_property": ["r²SCAN single point (20 atoms, 45 k-points, spin-polarised): 18 s on 4 vCPUs (Intel Xeon).", "NumPy and SciPy, dipolar sum over the spin density: 9 s on 4 vCPUs (Intel Xeon).", "r²SCAN single point with force-theorem magnetic anisotropy, continued from the converged state (20 atoms, 45 k-points, 360-point k-mesh for the non-self-consistent bands, spin-polarised): 6.8 min on 4 vCPUs (Intel Xeon).", "Together these used 29 vCPU-minutes."]}}